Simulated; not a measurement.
{"formula": "V6Rh5Pd", "space_group": "Pm", "property": "orbital make-up of the electronic states", "method": {"name": "r²SCAN, with Löwdin's projections of the states", "program": "our DFT code", "known_error": "In our tests on 61 crystals, our DFT code and VASP agreed within 0.05 eV on a centre and 1 point on a share nine times in ten, but another choice of orbitals often changes a share by 10 to 60% of itself, and typically moves a centre by 0.1 eV, or by 0.3 for an early metal's d and 0.7 for a metal's p."}, "notes": ["Our DFT code projects the states on free atoms' orbitals, made orthogonal by Löwdin's method, and our own script averages over energy, so counts and shares are approximate.", "A shell's centre is the mean energy of the middle 80% of its filled states, over all its element's atoms, and its marks are the means around their 10% and 90% points. Its count includes its share of the bonds, so a formally empty shell has one too.", "Energies are from the Fermi level, and states are counted down to −12 eV, or −17 for V 3d. A shell may have gaps between its marks, so its centre is a mean and needn't be a level. Weight in a distant band can pull a mark far out, and the centre too.", "Densities of states are of both spins, and are converged to about 5%, except beside narrow peaks and in dips. Those at the Fermi level are averaged over about 0.1 eV, so beside a steep edge they take in its tail.", "The rest of the states lies in shells that aren't named, such as most elements' outer s, or in no orbital, as between the atoms. Most metals' empty p shells aren't projected on, so their neighbours' counts and shares take in part of that weight.", "The remaining notes are on the crystal's structure and ground state.", "r²SCAN can give a metal moments that are too large, or that the real one lacks, and can choose the wrong order."], "caution": "The crystal's structure or ground state is in some doubt; see the notes after the results.", "structure": {"cell": {"a": 4.504, "b": 5.529, "c": 6.573, "beta": 95.5}, "sites": [["V", "2c", 0, 0.2438, 0], ["V", "2c", 0.2817, 0.2484, 0.6841], ["V", "2c", 0.5664, 0.2497, 0.3815], ["Rh", "1a", 0.0658, 0, 0.3365], ["Rh", "1a", 0.499, 0, 0.0448], ["Rh", "1a", 0.7814, 0, 0.6893], ["Rh", "1b", 0.0666, 0.5, 0.332], ["Rh", "1b", 0.7864, 0.5, 0.6905], ["Pd", "1b", 0.5017, 0.5, 0.0399]], "relaxed_in": "r²SCAN", "starting_structure": "a calculated one from the Alexandria database"}, "values": {"filled_shells": {"V 3d": {"electrons_per_atom": 3.8, "centre_eV": -2.13, "lower_mark_eV": -4.8, "upper_mark_eV": -0.4}, "Rh 4d": {"electrons_per_atom": 8.2, "centre_eV": -3.39, "lower_mark_eV": -5.1, "upper_mark_eV": -1.5}, "Pd 4d": {"electrons_per_atom": 9.1, "centre_eV": -4.15, "lower_mark_eV": -5.4, "upper_mark_eV": -2.1}}, "states_at_the_fermi_level_per_eV_per_atom": 0.54, "mean_states_per_eV_per_atom_in_ranges_from_the_fermi_level": {"−1.5 to 0 eV": 0.96, "−0.3 to 0 eV": 0.57, "0 to 0.3 eV": 0.61, "0 to 1.5 eV": 1.32}, "shares_at_the_fermi_level_percent": {"V 3d": 69, "Rh 4d": 18, "Pd 4d": 3, "the rest": 11}, "states_at_the_fermi_level_per_eV_per_atom_of_its_element": {"V 3d": 0.73, "Rh 4d": 0.23, "Pd 4d": 0.19}}, "ground_state": {"method": "r²SCAN", "program": "our DFT code", "energy_above_hull_meV_per_atom": 31, "magnetic_order": "ferrimagnetic", "kind_of_order_is_decided_in_this_method": false}, "notes_on_the_results": {"notes": ["Within 1.5 eV of the Fermi level the density of states, per eV and atom and averaged over about 0.1 eV, is highest (1.77) at +0.90 eV. Within 1.5 eV of the Fermi level it is lowest (0.54) at the Fermi level.", "The remaining notes are on the crystal's structure and ground state.", "The crystal's relaxation began in space group P2/m with 12 atoms in the primitive cell, and didn't keep that symmetry.", "Against the structure on which the magnetic orders were first compared, the lowest one's relaxation strains the crystal by up to 3.3% and shifts atoms by up to 0.28 Å."]}, "run_times": {"this_property": ["Our DFT code, r²SCAN single point with density of states (12 atoms, 336 k-points, 1,800-point k-mesh for the density of states, spin-polarised): 5.4 min on 16 vCPUs (AMD EPYC)."]}}